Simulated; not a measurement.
{"formula": "Ca8PdAu5", "space_group": "I-4", "property": "electric field gradients and quadrupole couplings", "method": {"name": "r²SCAN", "program": "our DFT code", "known_error": "These runs use's own PAW data, which differ from the ground state's."}, "notes": ["The gradients are for atoms at rest. Vzz is the tensor's principal value of largest size. A coupling is the size of eQVzz/h, for the isotope's tabulated quadrupole moment Q (Stone, IAEA, INDC(NDS)-0833, 2021). A site's number counts its element's sites in the structure's order.", "Spin–orbit coupling is left out, which can move the gradients at and beside Au. In our tests it moved some heavy elements' by next to nothing, and Bi's in Bi₂Se₃ by over half."], "caution": "Some of these results are doubtful; see the notes after them.", "structure": {"cell": {"a": 9.005, "c": 9.055}, "sites": [["Ca", "8g", 0.0664, 0.3135, 0.945], ["Ca", "8g", 0.0695, 0.1803, 0.305], ["Pd", "2a", 0, 0, 0], ["Au", "2c", 0, 0.5, 0.25], ["Au", "8g", 0.1232, 0.2492, 0.625]], "relaxed_in": "r²SCAN", "starting_structure": "a calculated one from the Alexandria database"}, "values": {"sites": {"Ca1": {"Vzz_1e21_V_per_m2": -1.06, "asymmetry": 0.1, "isotope": "43Ca", "quadrupole_coupling_size_MHz": 1.05, "highest_NQR_line_MHz": 0.225}, "Ca2": {"Vzz_1e21_V_per_m2": -1.13, "asymmetry": 0.12, "isotope": "43Ca", "quadrupole_coupling_size_MHz": 1.11, "highest_NQR_line_MHz": 0.238}, "Pd": {"Vzz_1e21_V_per_m2": -5.07, "asymmetry": 0.0, "isotope": "105Pd", "quadrupole_coupling_size_MHz": 80.9, "highest_NQR_line_MHz": 24.3}, "Au1": {"Vzz_1e21_V_per_m2": -13.4, "asymmetry": 0.0, "Vzz_axis": "along c", "isotope": "197Au", "quadrupole_coupling_size_MHz": 177, "highest_NQR_line_MHz": 88.4}, "Au2": {"Vzz_1e21_V_per_m2": -12.1, "asymmetry": 0.22, "Vzz_axis": "at right angles to c", "isotope": "197Au", "quadrupole_coupling_size_MHz": 160, "highest_NQR_line_MHz": 80.5}}}, "ground_state": {"method": "r²SCAN", "program": "our DFT code", "energy_above_hull_meV_per_atom": 41, "magnetic_order": "none"}, "notes_on_the_results": {"notes": ["By Löwdin's projections in our DFT code, Au1's d orbitals hold 9.71 electrons, and dxy + dx²−y² − (dxz + dyz)/2 − dz² is −0.01, with z along the axis of Vzz; Au2's d orbitals hold 9.71 electrons, and dxy + dx²−y² − (dxz + dyz)/2 − dz² is −0.01, with z along the axis of Vzz. These counts move charge from anions to cations, so they compare only between sites with like neighbours, and to about 0.03 electron. A positive imbalance makes Vzz more positive, but uneven p orbitals, which aren't counted, often outweigh it.", "The gradient at Pd is what is left of large parts that cancel. In our repeats of gradients over 0.3 × 10²¹ V/m² that passed our other checks, our DFT code's and VASP's sizes differed by over a quarter at 3 of 36 sites of Pd.", "The gradient at Au1 and Au2 is less sure than the known error says. Those of linear gold(I) were 11 to 38% too small, and those of square-planar gold(III) up to 1.9 mm/s off, most of all where the measured one is near zero.", "At Ca1, Ca2 and Pd, a coarser mesh of k-points may change the gradient by up to a quarter, or by 0.04 × 10²¹ V/m² where it is small."]}, "run_times": {"this_property": ["Our DFT code, r²SCAN single point with electric field gradients (14 atoms, 500 k-points): 3.6 min on 4 vCPUs (Intel Xeon).", "Our DFT code, r²SCAN single point with electric field gradients on a coarser k-mesh as a check (14 atoms, 256 k-points): 3.6 min on 4 vCPUs (Intel Xeon).", "Our DFT code, r²SCAN single point (14 atoms, 256 k-points): 19 s on 16 vCPUs (AMD EPYC).", "Together these used 34 vCPU-minutes."]}}